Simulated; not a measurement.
{"formula": "Ag2MgPdF6", "space_group": "C2/m", "property": "orbital make-up of the electronic states", "method": {"name": "r²SCAN, with Löwdin's projections of the states", "program": "our DFT code", "known_error": "In our tests on 61 crystals, our DFT code and VASP agreed within 0.05 eV on a centre and 1 point on a share nine times in ten, but another choice of orbitals often changes a share by 10 to 60% of itself, and typically moves a centre by 0.1 eV, or by 0.3 for an early metal's d and 0.7 for a metal's p."}, "notes": ["Our DFT code projects the states on free atoms' orbitals, made orthogonal by Löwdin's method, and our own script averages over energy, so counts and shares are approximate.", "A shell's centre is the mean energy of the middle 80% of its filled states, over all its element's atoms, and its marks are the means around their 10% and 90% points. Its count includes its share of the bonds, so a formally empty shell has one too.", "What a shell has below the lowest energy that is counted, as in the 2s bands of N, O and F, is left out, so its count can be short.", "Energies are from the valence-band top, and states are counted down to −12 eV. A shell may have gaps between its marks, so its centre is a mean and needn't be a level. Weight in a distant band can pull a mark far out, and the centre too.", "The shares of the highest filled and the lowest empty state are means over any states that are degenerate with them. Those within 0.3 eV can differ, since a flatter band nearby can outweigh that state.", "The rest of the states lies in shells that aren't named, such as most elements' outer s, or in no orbital, as between the atoms. Most metals' empty p shells aren't projected on, so their neighbours' counts and shares take in part of that weight.", "The remaining notes are on the crystal's structure and ground state.", "r²SCAN puts Cu's and Ag's filled d levels too high, so such a compound's gap is typically 1 to 2 eV too narrow, and can close."], "values": {"filled_shells": {"Ag 4d": {"electrons_per_atom": 9.9, "centre_eV": -1.16, "lower_mark_eV": -2.8, "upper_mark_eV": -0.5}, "Pd 4d": {"electrons_per_atom": 8.4, "centre_eV": -2.1, "lower_mark_eV": -6.2, "upper_mark_eV": -0.5}, "F 2p": {"electrons_per_atom": 5.7, "centre_eV": -4.35, "lower_mark_eV": -6.3, "upper_mark_eV": -2.0}}, "shares_within_0.3_eV_of_the_valence_band_top_percent": {"Ag 4d": 52, "Pd 4d": 30, "F 2p": 14, "the rest": 3}, "shares_within_0.3_eV_of_the_conduction_band_bottom_percent": {"Pd 4d": 61, "F 2p": 32, "Ag 4d": 1, "the rest": 5}, "shares_of_the_highest_filled_state_percent": {"Ag 4d": 50, "Pd 4d": 31, "F 2p": 16, "the rest": 3}, "shares_of_the_lowest_empty_state_percent": {"Pd 4d": 62, "F 2p": 30, "Ag 4d": 1, "the rest": 7}}, "structure": {"cell": {"a": 10.553, "b": 5.428, "c": 4.789, "beta": 106.04}, "sites": [["Ag", "4i", 0.282, 0, 0.7692], ["Mg", "2a", 0, 0, 0], ["Pd", "2d", 0, 0.5, 0.5], ["F", "4i", 0.1695, 0, 0.2862], ["F", "8j", 0.0799, 0.2562, 0.8008]], "relaxed_in": "r²SCAN", "starting_structure": "a calculated one from the Alexandria database"}, "ground_state": {"method": "r²SCAN", "program": "our DFT code", "energy_above_hull_meV_per_atom": 29, "magnetic_order": "none"}, "run_times": {"this_property": ["Our DFT code, r²SCAN single point with density of states (10 atoms, 6×6×6 k-mesh, 12×12×12 k-mesh for the density of states): 24 s on 16 vCPUs (AMD EPYC)."]}}